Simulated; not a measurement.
{"formula": "CaGa2Se4", "space_group": "Fddd", "property": "point defect", "of": {"defect": "F on Se's site", "site": ["Se", "32h", 0.0021, 0.0932, 0.2486]}, "method": {"name": "r²SCAN supercell at one k-point, searched from several starting structures in PBEsol, corrected for its size, and set against HSE06's band edges", "program": "VASP 6.6.1, with our DFT code for the band edges and the permittivity, and pydefect 0.10.1 for the correction"}, "notes": ["F₂ is taken as no richer than at 1000 K and 1 bar, and all else is at 0 K.", "The remaining notes are on the crystal's structure and ground state.", "The gap in r²SCAN is typically 20 to 30% too narrow, by our tests."], "caution": "Some of these results are doubtful; see the notes after them.", "values": {"host_band_gap_eV": 3.03, "stable_charges": [1, -1], "transition_levels": [{"charges": "+1/-1", "above_valence_band_eV": 1.87, "below_conduction_band_eV": 1.16}], "formation_energy_with_fermi_level_at_valence_band_top_eV": {"+1": 0.31, "0": 2.3, "-1": 4.05}, "formation_energy_with_fermi_level_in_mid_gap_eV": 1.83, "growth_for_these_energies": {"favours_the_defect": "most", "chemical_potentials_from_elements_at_0_K_eV": {"F": -4.36, "Se": -0.72}, "in_equilibrium_with": ["solid CaF₂ from the Materials Project", "solid GaSe from the Materials Project"]}, "capture_of_a_carrier": {"charge_before": -1, "captures": "hole", "zero_phonon_line_eV": 1.76, "relaxation_energy_eV": 1.25, "mean_phonon_energy_meV": 16, "huang_rhys_factor": 77.9, "classical_barrier_to_nonradiative_capture_eV": 0.05, "emission_peak_if_radiative_eV": null, "emission_width_at_300_K_eV": null}}, "structure": {"origin_choice": 2, "cell": {"a": 12.737, "b": 21.107, "c": 21.213}, "sites": [["Ca", "8a", 0.125, 0.125, 0.125], ["Ca", "8b", 0.125, 0.125, 0.625], ["Ca", "16g", 0.125, 0.125, 0.3729], ["Ga", "32h", 0.0848, 0.3044, 0.2497], ["Ga", "32h", 0.1237, 0.2612, 0.7506], ["Se", "32h", 0.0021, 0.0932, 0.2486], ["Se", "32h", 0.016, 0.083, 0.7514], ["Se", "32h", -0.0016, 0.2502, 0.1631], ["Se", "32h", 0.0016, 0.2501, 0.6636]], "relaxed_in": "r²SCAN", "starting_structure": "a measured one from the Crystallography Open Database"}, "ground_state": {"method": "r²SCAN", "program": "our DFT code", "energy_above_hull_meV_per_atom": 0, "magnetic_order": "none"}, "notes_on_the_results": {"notes": ["Charges from +1 to −1 were calculated, in a supercell of 56 atoms whose images lie 12.3 Å apart. There, at one mean-value k-point, away from Γ, VASP relaxed 13 defect structures with PBEsol, and then, with r²SCAN, the best at each charge that the defect held. A relaxation stops, often at its first step in the second functional, once it is predicted to gain under 4 meV more in the first or 8 meV in the second, and that gain is counted. One that runs out of steps may have up to 50 meV left. The size correction (after Kumagai and Oba) uses a static permittivity of 9.8 to 12.6 by axis. Of three sites it is on the one that is lowest at a charge of +1, by 0.10 and 0.20 eV in PBEsol. Its other charges were started only there, and on another site its levels may differ. Of the four sites that Se has, only three were calculated.", "Aligned by the mean electrostatic potential, HSE06's valence-band top lies 0.28 eV below r²SCAN's, and its conduction-band bottom 0.31 eV above r²SCAN's, whose gap is 2.44 eV with the supercell's settings. Unless it is said below, a deep level stays put while those edges move, so its depth changes by that edge's shift.", "The level (+1/−1) takes more than one electron at once (negative U), and there the charge 0 lies 0.11 eV higher.", "At a charge of +1, it has 2 Ga at 1.95 to 2.06 Å, where Se had 2 Ga at 2.38 to 2.43 Å and 2 Ca at 3.13 Å (of which 2 Ca are now 3.77 to 3.81 Å away), and lies 0.8 Å off the site. At a charge of −1, it has 1 Ga at 2.04 Å and 1 Ca at 2.15 Å, where Se had 2 Ga at 2.38 to 2.43 Å and 2 Ca at 3.13 Å (of which 1 Ca is now 3.94 Å away and 1 Ga is now 2.82 Å away), and lies 1.1 Å off the site, and one Ga atom has moved 0.9 Å towards the defect's site.", "At a charge of −1 the defect can capture a hole from the valence-band top, which frees 1.76 eV. The atoms then move, by 12.0 amu^½ Å in mass-weighted distance, and give 1.25 eV to phonons, so the emission peaks at 0.51 eV. Of that relaxation, 0.11 eV is the correction for the cell's size, mostly for the ions' polarisation beyond it. The motion and its forces are only those within the cell. By the forces that set off that motion, the phonons' mean energy is 16 meV, and so the Huang–Rhys factor is 78. That makes the band 0.33 eV wide at half its height in the cold, and 0.61 eV at 300 K. The two states' parabolas cross 0.05 eV up, which is the classical barrier to capture without light. Any error in HSE06's gap passes into these energies. This capture is at the level (0/−1), 1.76 eV above the valence-band top and 1.28 eV below the conduction-band bottom. That isn't among the levels above, since the state at a charge of 0 misses being stable by 0.11 eV where it comes nearest. In that state, with one unpaired electron and 48% of the atoms' spin on one Ga, it has 1 Ga at 1.94 Å and 1 Ca at 2.31 Å, where Se had 2 Ga at 2.38 to 2.43 Å and 2 Ca at 3.13 Å (of which 1 Ca is now 4.06 Å away and 1 Ga is now 2.80 Å away), and lies 1.0 Å off the site. Stiff modes rule the phonons' mean energy, so the Huang–Rhys factor is a lower bound. By these energies so much of what the capture frees goes to phonons that it would hardly give light, so its peak and width are only for information. In our tests in GaN, this method's emission peaks were 0.15 to 0.9 eV too low.", "Only the nearest neighbours are listed, so longer bonds may be left out. HSE06 often makes so wide a gap too narrow, by a few tenths of an eV or, in the widest, by over 2 eV, so levels may lie further from one edge or both than is given, and one just inside the true gap may be missed. The edges' error also passes into the formation energies of charged states, and of those with a shallow or localised carrier.", "The remaining notes are on the crystal's structure and ground state.", "An estimate puts this formula's other structure higher. It rests on a stored DFT result in our DFT code's r²SCAN+rVV10, shifted by a fit to the scale of our DFT code's r²SCAN. Only the shift depends on a structure that a learned potential relaxed."], "on_the_method": {"known_error": "Twenty donors' levels were 0.15 eV from measured ones on average, but the seven deeper than 0.1 eV were 0.4 off and the worst 1.4; formation energies were 0.5 eV off for Schottky and Frenkel pairs, nearly all in halides, and a like calculation of neutral oxygen vacancies was 0.8 eV off."}}, "run_times": {"this_property": ["Our DFT code, r²SCAN single point (56 atoms, 2×2×2 k-mesh): 39 s on 4 vCPUs (AMD EPYC).", "Our DFT code, HSE06 single point with band energies (56 atoms, 4 k-points, bands at 3 k-points): 15 min on 32 vCPUs (AMD EPYC).", "Our DFT code, r²SCAN single point with band energies (56 atoms, 3×3×3 k-mesh, bands at 4 k-points): 35 s on 16 vCPUs (AMD EPYC).", "Our DFT code, r²SCAN DFPT Γ-point phonons, permittivity and Born charges with their ground state (56 atoms, 16 k-points, further k-points of its own for the field's response): 9.6 min on 16 vCPUs (AMD EPYC).", "pydefect, finite-size charge corrections, 13 runs: 2 to 3 s each on 4 vCPUs, summing to 27 s.", "Its runs, timed or not, include those on the perfect crystal, and any on an element, but not those behind its hull of competing phases."]}}